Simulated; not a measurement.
{"conductor": "Ta (bcc)", "boundary": "Σ39 (752)[-111] symmetric tilt boundary", "disorientation_deg": 32.2, "series": ["The resistance of grain boundaries in Ta (bcc): symmetric tilt about [-111]", "The resistance of the Σ39 (752)[-111] symmetric tilt boundary in cubic conductors"], "method": "Landauer transmission at zero bias between two semi-infinite perfect crystals, from plane-wave PAW DFT in our DFT code, in r²SCAN, PBEsol, LAK (the meta-GGA of Lebeda, Aschebrock and Kümmel) and PBEsol+SOC (with spin–orbit coupling), all on one structure. The junction's potential comes from a slab of 149 atoms, with about 15 Å or more of each crystal, k-points that span 38 Å or more, a Gaussian smearing of 0.1 eV and no search for lower electronic states. Each crystal's potential comes from a bulk run of its own. The plane waves fade out smoothly around 330 eV in r²SCAN, 300 eV in PBEsol, 570 eV in LAK and 300 eV in PBEsol+SOC. The conductance per area, G, is averaged over the electrons' energies at 300 K, with the atoms at rest, and is summed over 339 inequivalent k-points in r²SCAN, which the program refined. With G₁ and G₂ the perfect crystals' ballistic conductances, the specific resistance is 1/G − (1/G₁ + 1/G₂)/2, a formula that takes the arriving electrons' directions to be randomised. 1 fΩ m² is 10⁻¹⁵ Ω m². In r²SCAN, PBEsol, LAK and PBEsol+SOC we left out the program's second self-consistent run, at 300 K and on refined k-points.", "structure_found_by": "The clean boundary is flat, ordered and at 0 K. 2,848 trials on interatomic potentials, ranked by the learned potential PET-MAD, proposed its forms. r²SCAN relaxed the best in a periodic bicrystal, whose boundaries are about 14 Å apart, and this is the lowest that ended soundly, or the simplest that ties with it. It was then set between two perfect crystals at r²SCAN's lattice, which were held at the offset of that bicrystal's grains, and r²SCAN relaxed the 26 Å between them again, in a slab with about 7 Å or more of each.", "tests": "On 15 ordered grain boundaries in 11 conductors, 25 Å of each crystal in the slab changed the resistance by at most 0.5%. Relaxing a region about 10 Å thicker around each of those boundaries changed its resistance by at most 2%. As a second code, SIESTA with TBtrans repeated 200 of our smaller ordered boundaries in PBEsol, on the same structures and by the same formula. Of those, 95 had a guest, and 183 were drawn at random. It gave no result on 2 more. Our DFT code's whole resistance differed from SIESTA's by a median 1.3%, and by at most 20%.", "lab_check": "This method missed its lab check. As a share of what measured polycrystals show for each boundary crossed, which is itself uncertain by up to twofold, the median resistance of clean coincidence boundaries was about 90% in Al, 20% in Cu and 20% in Ni. Against less certain measurements it was about 50% in Au and 80% in Mo. Aluminium's coherent twin resisted 9 times as much as in its one measurement, in each of two programs. Earlier studies by this method missed too, as real boundaries in bulk metals resisted more than the calculated ones.", "results": {"r²SCAN": {"specific_resistance_fOhm_m2": 0.747, "conductance_per_fOhm_m2": 0.7533, "perfect_crystal's_ballistic_conductance_per_fOhm_m2": 1.72, "percent_of_channels_reflected": 56.2, "program's_estimate_of_the_k_sum's_error_in_the_conductance_percent": 0.8}, "PBEsol": {"specific_resistance_fOhm_m2": 0.696, "conductance_per_fOhm_m2": 0.7926, "perfect_crystal's_ballistic_conductance_per_fOhm_m2": 1.77, "percent_of_channels_reflected": 55.2, "program's_estimate_of_the_k_sum's_error_in_the_conductance_percent": 0.8}, "LAK": {"specific_resistance_fOhm_m2": 0.821, "conductance_per_fOhm_m2": 0.6985, "perfect_crystal's_ballistic_conductance_per_fOhm_m2": 1.64, "percent_of_channels_reflected": 57.4, "program's_estimate_of_the_k_sum's_error_in_the_conductance_percent": 0.8}, "PBEsol+SOC": {"specific_resistance_fOhm_m2": 0.71, "conductance_per_fOhm_m2": 0.7824, "perfect_crystal's_ballistic_conductance_per_fOhm_m2": 1.76, "percent_of_channels_reflected": 55.5, "program's_estimate_of_the_k_sum's_error_in_the_conductance_percent": 0.8}}, "range_across_methods_as_percent_of_their_mean": 16.8, "resistivity_that_one_such_boundary_across_a_line_every_10_nm_would_add_uOhm_cm": {"r²SCAN": 7.47, "PBEsol": 6.96, "LAK": 8.21, "PBEsol+SOC": 7.1}, "copper_calculated_likewise": {"boundary": "Σ5 (210)[001] symmetric tilt boundary", "specific_resistance_fOhm_m2": {"r²SCAN": 0.142, "PBEsol": 0.14, "LAK": 0.146}, "this_boundary's_over_that": {"r²SCAN": 5.3, "PBEsol": 5.0, "LAK": 5.6}}, "the_boundary": {"about": "In r²SCAN, for the clean boundary in the periodic bicrystal. A bond joins atoms within 3.99 Å. An atom is disturbed if its neighbours lie, as a root mean square, over a tenth of the shortest bond from their places in either grain.", "lattice_constants_A": [3.305, 3.305, 3.305], "energy_J_m2": 1.352, "excess_volume_A3_per_A2": 0.1, "repeat's_area_A2": 48.2, "the_boundary's_plane_is": "no mirror or glide plane", "disturbed_atoms_per_nm2": 31.1, "net_bonds_missing_per_nm2": 0.0, "shortest_distances_A": {"bicrystal": {"Ta–Ta": 2.62}, "bulk": {"Ta–Ta": 2.86}}}, "its_electrons": {"method": "r²SCAN", "percent_reflected_at_0.15_eV_below_the_Fermi_level_at_it_and_0.15_eV_above": [57, 56, 56], "least_and_most_Bader_charge_e": {"between_the_crystals": {"Ta": [-0.27, 0.16]}, "in_the_lower_crystal": {"Ta": 0.0}}}, "structure": {"repeat_in_the_plane_A": [[2.8621, 0.0, 0.0], [0.0, 16.8513, 0.0]], "lower_crystal": {"fills_the_heights_below_A": 1.025, "vectors_A": [[2.8621, 0.0, 0.0], [0.0, 16.8513, 0.0], [0.954, -7.1294, 0.3742]], "atoms_A": [["Ta", 1.831, 3.675, 6.825]]}, "atoms_between_A": [["Ta", 1.821, 9.498, 1.214], ["Ta", 2.781, 2.389, 1.578], ["Ta", 0.872, 12.09, 1.966], ["Ta", 1.842, 4.983, 2.348], ["Ta", 2.777, 14.695, 2.696], ["Ta", 0.883, 7.558, 3.112], ["Ta", 1.833, 0.456, 3.442], ["Ta", 2.771, 10.131, 3.843], ["Ta", 0.88, 3.053, 4.203], ["Ta", 1.818, 12.728, 4.56], ["Ta", 2.794, 5.631, 4.998], ["Ta", 0.868, 15.347, 5.284], ["Ta", 1.83, 8.195, 5.759], ["Ta", 2.775, 1.126, 6.044], ["Ta", 0.869, 10.76, 6.462], ["Ta", 1.843, 3.718, 6.857], ["Ta", 2.783, 13.377, 7.134], ["Ta", 0.862, 6.282, 7.673], ["Ta", 1.81, 15.998, 7.851], ["Ta", 2.793, 8.833, 8.416], ["Ta", 0.85, 1.808, 8.647], ["Ta", 1.821, 11.421, 9.016], ["Ta", 2.795, 4.358, 9.58], ["Ta", 0.942, 14.037, 9.712], ["Ta", 1.734, 6.884, 10.288], ["Ta", 2.727, 16.619, 10.349], ["Ta", 1.043, 9.497, 11.186], ["Ta", 1.812, 2.402, 11.284], ["Ta", 2.843, 12.039, 11.47], ["Ta", 0.876, 4.862, 12.466], ["Ta", 2.007, 14.61, 12.482], ["Ta", 0.695, 0.222, 12.803], ["Ta", 2.411, 7.383, 12.829], ["Ta", 1.534, 12.279, 13.853], ["Ta", 2.748, 2.636, 13.927], ["Ta", 0.093, 9.787, 14.176], ["Ta", 1.964, 0.184, 15.185], ["Ta", 0.94, 7.296, 15.242], ["Ta", 0.192, 14.466, 15.409], ["Ta", 1.994, 4.791, 15.519], ["Ta", 0.904, 11.833, 16.349], ["Ta", 0.29, 2.322, 16.697], ["Ta", 1.978, 9.273, 16.997], ["Ta", 0.998, 16.4, 17.562], ["Ta", 0.018, 6.691, 17.747], ["Ta", 1.968, 13.806, 18.146], ["Ta", 1.102, 4.17, 18.469], ["Ta", 0.028, 11.225, 18.897], ["Ta", 2.011, 1.582, 19.297], ["Ta", 1.004, 8.638, 19.629], ["Ta", 0.054, 15.763, 20.052], ["Ta", 1.986, 6.058, 20.359], ["Ta", 1.008, 13.165, 20.767], ["Ta", 0.112, 3.473, 21.138], ["Ta", 1.974, 10.579, 21.513], ["Ta", 1.04, 0.889, 21.904], ["Ta", 0.07, 7.988, 22.25], ["Ta", 1.974, 15.125, 22.641], ["Ta", 1.04, 5.402, 23.001], ["Ta", 0.068, 12.525, 23.388], ["Ta", 1.996, 2.818, 23.77], ["Ta", 1.019, 9.933, 24.136], ["Ta", 0.082, 0.225, 24.509], ["Ta", 1.986, 7.347, 24.874], ["Ta", 1.023, 14.477, 25.258], ["Ta", 0.088, 4.759, 25.628], ["Ta", 1.981, 11.882, 25.999], ["Ta", 1.027, 2.161, 26.39], ["Ta", 0.071, 9.285, 26.756]], "upper_crystal": {"fills_the_heights_above_A": 26.942, "vectors_A": [[-2.8621, 0.0, 0.0], [0.0, -16.8513, 0.0], [-0.954, 7.1294, 0.3742]], "atoms_A": [["Ta", 1.031, 13.176, 20.768]]}}, "run_times": ["r²SCAN relaxation between two leads, in our DFT code (107 atoms): 38 s on one H100.", "r²SCAN transmission in our DFT code (149 atoms): 190 s on one H100.", "PBEsol transmission in our DFT code (149 atoms): 217 s on one H100.", "LAK transmission in our DFT code (149 atoms): 208 s on one H100.", "PBEsol+SOC transmission in our DFT code (149 atoms): 1,258 s on one H100."]}